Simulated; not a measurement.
{"fragment": "W(CH3C(CH2)(CH3)N)((CH3)3CN)", "formula": "WC8H17N2", "face": "tetragonal WSi₂(112)", "about": "Part of a network of reactions for the thermal atomic layer deposition of WSi2 on itself. The slab was cut from the crystal at rev-vdW-DF2's lattice (a = 3.226, c = 7.858 Å), and is 8.4 Å thick, with its lowest 57% of atoms held and Si outermost. In rev-vdW-DF2 it had the lowest surface energy of 19 endings of 9 low-index faces that aren't polar, each in its smallest cell, at chemical potentials midway between those of the film's equilibria with its two neighbouring solids. In rev-vdW-DF2's tests of this slab with Cl, CO and an adatom, a finer k-mesh than the energies' moved an energy of adsorption by up to 0.005 eV (0.3%), a wider cell (where the site was the same) by 0.04 eV (2.4%), and more held layers by 0.09 eV (5.5%), where the percentages are of those energies' mean size. Its outer atoms shift off their symmetric places, in patterns that lie within 0.02 eV a cell of one another. The film is taken to be this form of the crystal, though it may grow in another, or be amorphous.", "method": "Plane-wave PAW DFT. rev-vdW-DF2 made the structures and vibrations, from starts that learned potentials proposed, and r²SCAN+rVV10, optB88-vdW and RPBE are single points on those structures. optB88-vdW is close kin to rev-vdW-DF2, so their agreement shows little, and RPBE has no dispersion, so it binds large fragments too weakly. A star marks what is adsorbed. Each fragment is alone in its cell on a clean face, where a film that grows is crowded and rough. Energies are electronic, with no zero-point energy unless they say so. The slab is W32Si80, with its lowest 64 atoms held, in a cell of 1.66 nm² by 27.5 Å, with a dipole correction. Its k-mesh is 2×2 shifted for structures and 3×3 shifted for energies, which are extrapolated from a Gaussian smearing of 0.2 eV. Each energy had a search for lower electronic states. rev-vdW-DF2's also tested for a magnet, and the other methods have spin only where it found one. Free molecules and solids were relaxed in rev-vdW-DF2 too, in cells and meshes of their own, and each method has one cutoff for them and the slab. Atoms count as bonded within 1.22 times the sum of their covalent radii plus 0.1 Å, and hollows of different stacking aren't told apart. Wavenumbers are with the slab held still, so by the reduced mass the stretch of a bond to one of its atoms is too low, by up to about half where that atom is much the lighter.", "search": "The learned potential PET-MAD relaxed 112 starts, which were made by docking it at random sites. It then tried 96 changes to the lowest. Another learned potential relaxed 144 more starts. DFT relaxed 4 of the proposed structures.", "known_errors": ["Against 9 binding energies of H, O and small molecules on Ru, Rh and Ir, derived from measurements, the mean absolute error was 0.33 eV (29% of the mean size) in rev-vdW-DF2, 0.49 (43%) in r²SCAN+rVV10, 0.33 (29%) in optB88-vdW and 0.29 (25%) in RPBE. In rev-vdW-DF2, all of them were too strong. RPBE's error is mostly that of NH₃ and two alkanes, which it binds too weakly or not at all. In rev-vdW-DF2, 7 differences between them of over 0.2 eV (0.61 on average) were 25% off, and 100% had the right sign. So rev-vdW-DF2 missed our pass mark (0.2 eV and 25%, with differences under 50% off and 85% right in sign). Trends between faces are barely tested. No measured case had a halogen, a precursor or a large ligand, or was on Mo or a compound.", "In all 26 whole reactions that were checked against tabulated enthalpies (of metal halides, carbonyls and RuO₄), all four methods put the way from the gaseous precursor to the film too far uphill, by a mean 1.6 to 1.9 eV a molecule (47% to 57% of the mean size). Their spread doesn't show this error, and how it's shared among the steps is unknown.", "A random 75 early fragments were searched again, about three times as hard and from another seed. In rev-vdW-DF2 that found a state over 0.1 eV lower (3% of a mean formation energy) in 6 of them, by at most 0.8 eV. The larger ones among them had had about 50 to 65 starts on PET-MAD, where later ones have 112."], "first_starts_that_became_something_else_on_PET-MAD": {"W(cyclo[C(CH3)2CH2N])((CH3)3CN)*": 11}, "formation_energy_eV": {"reaction": "W(solid) + 8 CH4(g) + 2 NH3(g) → W(CH3C(CH2)(CH3)N)((CH3)3CN)* + 10.5 H2(g)", "rev-vdW-DF2": 3.9, "r²SCAN+rVV10": 4.57, "optB88-vdW": 3.66, "RPBE": 6.94, "range": "3.28 eV, 69% of their mean size (0.91 eV without RPBE)", "signs": "agree"}, "in_rev-vdW-DF2": {"bonded": "W to 5 Si and 2 W; C to 1 Si; N to 1 Si", "bonds_to_the_slab_Å": {"W1–Si(s)": [2.56, 2.58, 2.73, 2.92, 2.92], "W1–W(s)": [3.24, 3.32], "C2–Si(s)": [1.92], "N28–Si(s)": [1.8]}, "own_bonds_Å": {"C2–C5": 1.56, "C5–C6": 1.54, "C5–C10": 1.54, "W1–N14": 1.77, "C5–N14": 1.44, "C15–C19": 1.54, "C19–C20": 1.54, "C19–C24": 1.53, "W1–N28": 1.99, "C19–N28": 1.49}, "bader_charge_e": -1.06, "bader_charges_e": {"W1": 1.27, "C2": -0.64, "C5": 0.4, "C6": 0.03, "C10": 0.02, "N14": -1.06, "C15": 0.01, "C19": 0.35, "C20": 0.02, "C24": 0.02, "N28": -1.49}, "work_function_eV": {"clean": 4.64, "with_it": 3.98}, "d_band_centre_of_the_bonded_atoms_when_clean_eV": -0.3, "largest_move_of_a_slab_atom_Å": 0.22, "poses_and_their_eV_above_it_on_the_structures_mesh": [["W to 5 Si and 2 W; C to 1 Si; N to 1 Si", 0.0], ["W to 5 Si and 2 W; C to 1 Si; N to 1 Si", 0.03], ["W to 5 Si and 1 W; C to 1 Si; N to 1 Si", 0.31]], "structure_Å": "W1 0.00 0.00 0.94; C2 0.96 3.63 2.04; H3 2.04 3.43 2.21; H4 0.76 4.62 2.48; C5 0.11 2.58 2.80; C6 0.71 2.41 4.22; H7 0.12 1.69 4.80; H8 0.71 3.37 4.74; H9 1.75 2.04 4.15; C10 -1.35 3.03 2.92; H11 -1.81 3.13 1.93; H12 -1.93 2.28 3.49; H13 -1.41 3.99 3.45; N14 0.16 1.30 2.14; C15 2.46 -2.68 2.90; H16 3.06 -1.77 2.72; H17 2.70 -3.41 2.11; H18 2.77 -3.12 3.87; C19 0.96 -2.35 2.92; C20 0.13 -3.63 3.14; H21 0.38 -4.07 4.11; H22 0.34 -4.38 2.35; H23 -0.94 -3.40 3.11; C24 0.67 -1.35 4.04; H25 -0.39 -1.07 4.05; H26 0.92 -1.81 5.01; H27 1.27 -0.45 3.92; N28 0.58 -1.78 1.60; Si(s) -0.09 -0.19 -1.78; W(s) 2.34 -0.95 -1.21; W(s) -0.85 2.24 -1.25; Si(s) 1.56 1.45 -0.50; Si(s) -1.71 -1.85 -0.55; Si(s) 0.89 -2.63 0.04; Si(s) -2.34 0.55 0.07; Si(s) 0.85 3.82 0.13"}, "run_times": ["a search for a fragment's poses with the learned potential PET-MAD (140 atoms): 1,702 s on 16 vCPUs (Intel Xeon).", "relaxations with a learned potential, and not DFT (140 atoms): 22 s on one shared H100.", "rev-vdW-DF2 relaxation of a slab, 5 runs (112 to 140 atoms): 51 to 1,938 s each on 16 vCPUs (AMD EPYC, Intel Xeon).", "rev-vdW-DF2 single point on a slab, with a search for lower electronic states, 3 runs (112 to 140 atoms): 35 to 956 s each on 16 vCPUs (AMD EPYC, Intel Xeon).", "r²SCAN+rVV10 single point on a slab, with a search for lower electronic states, 2 runs (112 to 140 atoms): 165 to 186 s each on 16 vCPUs (AMD EPYC).", "optB88-vdW single point on a slab, with a search for lower electronic states, 2 runs (112 to 140 atoms): 105 to 110 s each on 16 vCPUs (AMD EPYC, Intel Xeon).", "RPBE single point on a slab, with a search for lower electronic states, 2 runs (112 to 140 atoms): 62 s each on 16 vCPUs (AMD EPYC).", "rev-vdW-DF2 force constants of an adsorbate by finite differences in the DFT code, 5 runs (140 atoms): 608 to 2,126 s each on 16 vCPUs (AMD EPYC, Intel Xeon)."]}